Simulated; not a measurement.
{"formula": "HfO2", "space_group": "Pca2_1", "property": "a dopant's or impurity's charge states, levels and formation energy", "of": {"defect": "interstitial P"}, "series": ["Guests between the atoms in HfO2 (Pca2_1)", "P between the atoms in different crystals"], "results": {"r²SCAN": {"method": {"name": "r²SCAN supercell at one k-point, searched from several starting structures in PBEsol, corrected for its size, and set against HSE06's band edges, with the energies of the states that are stable or nearly so from a larger supercell of 192 atoms", "program": "VASP 6.6.1 for the supercells and the alignment of the band edges, and our DFT code for the host's permittivities, gap in HSE06 and competing phases, with our own scripts for the search, the relaxations and the size correction", "known_error": "As it's run here, against 10 measured levels of interstitials (all in Si or Ge), this method was 0.08 eV off on average, or 7% of the gap (18% at worst), where guessing mid-gap is 27% off. Any that it didn't find in the gap (2) count as at its edge. That passed our mark. The tests of the method as it's run here weren't blind: the calculation, and our rules for which values count, were refined after results on those cases had been seen, though nothing was fitted to them. Formation energies were checked only for 8 interstitial 3d metals in Si, and were 0.43 eV (16%) from measured ones on average, and mostly too low.", "formation_energies": "They are VASP's, all raised by 0.14 eV, which is our DFT code's difference from it on single points at a charge of +3, each with its own elements. That is because VASP's PAW files here are lighter."}, "values": {"host_band_gap_in_HSE06_eV": 6.08, "stable_charges": [5, 3, 1, -1, -3], "transition_levels": [{"charges": "+5/+3", "above_valence_band_eV": 2.18, "below_conduction_band_eV": 3.9}, {"charges": "+3/+1", "above_valence_band_eV": 3.59, "below_conduction_band_eV": 2.49}, {"charges": "+1/-1", "above_valence_band_eV": 3.73, "below_conduction_band_eV": 2.35}, {"charges": "-1/-3", "above_valence_band_eV": 4.02, "below_conduction_band_eV": 2.06}], "formation_energy_with_fermi_level_at_valence_band_top_eV": {"+5": -8.78, "+3": -4.41, "+2": -0.07, "+1": 2.77, "0": 6.92, "-1": 10.24, "-2": 14.87, "-3": 18.28}, "formation_energy_with_fermi_level_in_mid_gap_eV": 4.71, "growth_for_these_energies": {"favours_the_defect": "most", "chemical_potentials_from_elements_at_0_K_eV": {"P": 0.0}, "in_equilibrium_with": ["elemental P"]}, "capture_of_a_carrier": {"charge_before": -1, "captures": "hole", "zero_phonon_line_eV": 3.32, "relaxation_energy_eV": 1.38, "mean_phonon_energy_meV": null, "huang_rhys_factor": null, "classical_barrier_to_nonradiative_capture_eV": null, "emission_peak_if_radiative_eV": 1.94, "emission_width_at_300_K_eV": null}}, "bader_charges": {"method": "Bader's partition of r²SCAN's density in our DFT code, on VASP's structures and spins, in units of e. They are usually much smaller than formal charges.", "by_the_cell's_charge": {"+5": {"guest": 3.8, "nearest_neighbours": [{"element": "O", "count": 6, "mean_charge": -1.47, "in_the_perfect_crystal": -1.37}]}, "+3": {"guest": 2.48, "nearest_neighbours": [{"element": "O", "count": 3, "mean_charge": -1.52, "in_the_perfect_crystal": -1.37}]}, "+1": {"guest": 1.08, "nearest_neighbours": [{"element": "O", "count": 2, "mean_charge": -1.49, "in_the_perfect_crystal": -1.37}]}, "−1": {"guest": -0.22, "nearest_neighbours": [{"element": "O", "count": 1, "mean_charge": -1.41, "in_the_perfect_crystal": -1.36}]}, "−3": {"guest": -1.34, "nearest_neighbours": [{"element": "Hf", "count": 5, "mean_charge": 2.58, "in_the_perfect_crystal": 2.74}, {"element": "O", "count": 6, "mean_charge": -1.35, "in_the_perfect_crystal": -1.37}]}}}, "second_code": {"method": "Our DFT code repeated the stable states in r²SCAN as single points on VASP's structures and spins, with its own PAW files and its own energies of the elements. It then searched each for a lower electronic state, with the spin free and the atoms held. The structures, the band edges, any change in a larger supercell and any hydrogen-like estimate are taken from the first calculation, so those aren't checked.", "levels_above_valence_band": {"(+5/+3)": {"VASP_eV": 2.18, "dft_eV": 2.22, "difference_as_percent_of_the_gap": 0.6}, "(+3/+1)": {"VASP_eV": 3.59, "dft_eV": 3.59, "difference_as_percent_of_the_gap": 0.0}, "(+1/−1)": {"VASP_eV": 3.73, "dft_eV": 3.74, "difference_as_percent_of_the_gap": 0.1}, "(−1/−3)": {"VASP_eV": 4.02, "dft_eV": 4.02, "difference_as_percent_of_the_gap": 0.0}}, "formation_energy_from_the_elements_in_mid_gap": {"VASP_eV": 4.57, "dft_eV": 4.71, "difference_as_percent": 3.2}, "search_by_charge": {"+5": "It found no state more than 0.05 eV lower.", "+3": "It found no state more than 0.05 eV lower.", "+1": "It found no state more than 0.05 eV lower.", "−1": "It found no state more than 0.05 eV lower.", "−3": "It found no state more than 0.05 eV lower."}}, "g0w0": {"method": "Our DFT code ran G₀W₀ from r²SCAN, without spin–orbit coupling, on the host's own cell, with a k-mesh of 3×3×3, and on the defect's closed shells, with the supercell's 96 sites and one k-point. A closed shell's quasiparticle gives the level with the atoms held, and our own code corrects that for the cell's size, taking its charge as a point. VASP's energy of the relaxation that follows is added where an electron leaves, and subtracted where one arrives. A level that takes several electrons at once is the mean of its steps. These levels weren't converged in the cell's size or checked against measurements, and a d or f level can depend strongly on the functional from which G₀W₀ starts.", "host's_gap_eV": 6.45, "levels": {"(+5/+3)": {"r²SCAN's_level_as_percent_of_HSE06's_gap": 36, "G₀W₀'s_level_above_its_valence_band_eV": 2.26, "as_percent_of_its_gap": 35, "steps": [{"from_charge": 5, "to_charge": 4, "G₀W₀'s_level_with_the_atoms_held_eV": 5.53, "r²SCAN's_relaxation_energy_eV": 1.37, "change_in_a_larger_supercell_eV": -0.53}, {"from_charge": 3, "to_charge": 4, "G₀W₀'s_level_with_the_atoms_held_eV": -0.17, "r²SCAN's_relaxation_energy_eV": 1.16, "change_in_a_larger_supercell_eV": -0.09}]}, "(+3/+1)": {"r²SCAN's_level_as_percent_of_HSE06's_gap": 59, "no_value_in_G₀W₀": "Some of the charge went to a band."}, "(+1/−1)": {"r²SCAN's_level_as_percent_of_HSE06's_gap": 61, "G₀W₀'s_level_above_its_valence_band_eV": 3.99, "as_percent_of_its_gap": 62, "steps": [{"from_charge": 1, "to_charge": 0, "G₀W₀'s_level_with_the_atoms_held_eV": 6.04, "r²SCAN's_relaxation_energy_eV": 1.38, "change_in_a_larger_supercell_eV": -0.1}, {"from_charge": -1, "to_charge": 0, "G₀W₀'s_level_with_the_atoms_held_eV": 2.1, "r²SCAN's_relaxation_energy_eV": 1.38, "change_in_a_larger_supercell_eV": -0.07}]}, "(−1/−3)": {"r²SCAN's_level_as_percent_of_HSE06's_gap": 66, "G₀W₀'s_level_above_its_valence_band_eV": 4.3, "as_percent_of_its_gap": 67, "steps": [{"from_charge": -1, "to_charge": -2, "G₀W₀'s_level_with_the_atoms_held_eV": 6.37, "r²SCAN's_relaxation_energy_eV": 1.23, "change_in_a_larger_supercell_eV": -0.08}, {"from_charge": -3, "to_charge": -2, "G₀W₀'s_level_with_the_atoms_held_eV": 2.51, "r²SCAN's_relaxation_energy_eV": 1.09, "change_in_a_larger_supercell_eV": -0.06}]}}}}, "HSE06": {"method": {"name": "HSE06 supercell at one k-point, with the atoms relaxed from where r²SCAN left them after a search in PBEsol, and corrected for its size, with r²SCAN's changes of energy in a larger supercell of 192 atoms", "program": "Our DFT code, after the semilocal runs in VASP 6.6.1, with our own scripts for the search, the relaxations and the size correction", "known_error": "As it's run here, against 9 measured levels of interstitials (all in Si or Ge), this method was 0.13 eV off on average, or 12% of the gap (28% at worst), where guessing mid-gap is 26% off. Any that it didn't find in the gap (2) count as at its edge. That missed our pass mark, since it lacked over a fifth of the levels. It gave no value for 1 more. The tests of the method as it's run here weren't blind: the calculation, and our rules for which values count, were refined after results on those cases had been seen, though nothing was fitted to them."}, "values": {"host_band_gap_eV": 6.09, "stable_charges": [5, 3, 1, -1, -3], "transition_levels": [{"charges": "+5/+3", "above_valence_band_eV": 2.39, "below_conduction_band_eV": 3.7}, {"charges": "+3/+1", "above_valence_band_eV": 3.68, "below_conduction_band_eV": 2.41}, {"charges": "+1/-1", "above_valence_band_eV": 3.87, "below_conduction_band_eV": 2.23}, {"charges": "-1/-3", "above_valence_band_eV": 4.15, "below_conduction_band_eV": 1.94}]}}, "DD-RSH-CAM": {"method": {"name": "DD-RSH-CAM supercell at one k-point, with the atoms relaxed from where r²SCAN left them after a search in PBEsol, and corrected for its size, with r²SCAN's changes of energy in a larger supercell of 192 atoms", "program": "Our DFT code, after the semilocal runs in VASP 6.6.1, with our own scripts for the search, the relaxations and the size correction", "known_error": "As it's run here, against 9 measured levels of interstitials (all in Si or Ge), this method was 0.23 eV off on average, or 20% of the gap (54% at worst), and mostly too high, where guessing mid-gap is 26% off. Any that it didn't find in the gap (2) count as at its edge. That missed our pass mark, since it lacked over a fifth of the levels. It gave no value for 1 more. The tests of the method as it's run here weren't blind: the calculation, and our rules for which values count, were refined after results on those cases had been seen, though nothing was fitted to them."}, "values": {"host_band_gap_eV": 7.12, "stable_charges": [5, 3, 1, -1, -3], "transition_levels": [{"charges": "+5/+3", "above_valence_band_eV": 3.17, "below_conduction_band_eV": 3.96}, {"charges": "+3/+1", "above_valence_band_eV": 4.44, "below_conduction_band_eV": 2.68}, {"charges": "+1/-1", "above_valence_band_eV": 4.56, "below_conduction_band_eV": 2.56}, {"charges": "-1/-3", "above_valence_band_eV": 4.85, "below_conduction_band_eV": 2.28}]}}}, "agreement": "The functionals r²SCAN, HSE06 and DD-RSH-CAM agree that this defect can turn positive (a donor level) or negative (an acceptor level), and that it is stable at a charge of +5, +3, +1, −1 and −3. A level counts here however deep it is, and needn't dope the crystal. Of the levels that can be compared, (+5/+3) differs most: r²SCAN, HSE06 and DD-RSH-CAM put it 36%, 39% and 45% of the way up their gaps, and differ by 9% of the gap. These results aren't independent: the hybrids start from r²SCAN's structures and spins, or from each other's, and try no other charge, and r²SCAN takes HSE06's band edges.", "formation_energy_from_the_elements_in_mid_gap": {"about": "The guest comes from its element at 0 K, and any atom that it replaces returns to its own, so no compound limits their chemical potentials. The Fermi level is in the middle of HSE06's gap, and each method has its own lowest charge there. The elements have r²SCAN's structures and magnetic orders in each method, but for weak moments and moves worth under 0.05 eV, and any change that r²SCAN found in a larger supercell is added in each. Unless it's noted otherwise, the r²SCAN and rev-vdW-DF2 values are VASP's, shifted by our DFT code's difference from it on single points in r²SCAN. The HSE06 value comes from the same code and supercells as its levels, with no dispersion forces. The rev-vdW-DF2 value comes from single points in VASP on r²SCAN's structures and spins, at each charge within 0.5 eV of the lowest in r²SCAN. HSE06's and rev-vdW-DF2's formation energies haven't been checked against measurements.", "r²SCAN": {"program": "VASP, shifted towards our DFT code", "charge": 3, "energy_eV": 4.71}, "HSE06": {"program": "our DFT code", "charge": 3, "energy_eV": 4.39, "by_charge_with_fermi_level_at_valence_band_top_eV": {"+5": -9.52, "+3": -4.75, "+1": 2.62, "−1": 10.35, "−3": 18.66}}, "rev-vdW-DF2": {"program": "VASP, shifted towards our DFT code", "charge": 3, "energy_eV": 5.04}, "agreement": {"on_the_sign": "they agree", "spread_eV": 0.65, "spread_as_percent_of_the_mean_size": 14}}, "explaining_quantities": {"about": "These are for the first supercell, and the charges that came out stable, except those whose energy is only an estimate. Each functional relaxes from the last one's structure, and stops once it's predicted to gain under 8 meV more (16 in r²SCAN, after its first step), so distances may be a few hundredths of an Å off its own minimum, or still the last one's. One k-point can split bonds that should be equal, by as much as 6% for a soft centre in a narrow gap, and so a splitting of that size doesn't show a real distortion. A guest's move off its site may be false too. Orbitals are Kohn–Sham ones at the supercell's one k-point, which misses the band edges, and count from that functional's own valence-band top with no correction for the cell's charge, so they aren't transition levels. The nearest atoms needn't all be bonded.", "host_band_edges_on_r²SCAN's_structure_with_the_mean_potentials_aligned": {"r²SCAN": {"valence_band_top_eV": 0.0, "conduction_band_bottom_eV": 4.9}, "HSE06": {"valence_band_top_eV": -0.73, "conduction_band_bottom_eV": 5.36}}, "host_static_permittivity_in_r²SCAN_principal_values": [19.2, 22.0, 23.7], "r²SCAN": {"moments_and_shares": "within VASP's atomic spheres", "by_charge": {"+5": {"nearest_atoms_Å": {"O": [1.69, 1.69, 1.71, 1.71, 1.71, 1.72]}, "largest_move_of_a_host_atom_Å": 1.06, "the_cell's_moment_μB": 0, "highest_filled_orbital": {"eV": -0.08, "percent_on_the_guest": 0}, "lowest_empty_orbital": {"eV": 4.74, "percent_on_the_guest": 3}}, "+3": {"nearest_atoms_Å": {"O": [1.57, 1.58, 1.6, 2.41]}, "largest_move_of_a_host_atom_Å": 1.44, "the_cell's_moment_μB": 0, "highest_filled_orbital": {"eV": 0.33, "percent_on_the_guest": 20}, "lowest_empty_orbital": {"eV": 4.43, "percent_on_the_guest": 1}}, "+1": {"nearest_atoms_Å": {"O": [1.63, 1.69, 2.27], "Hf": [2.46]}, "largest_move_of_a_host_atom_Å": 1.13, "the_cell's_moment_μB": 0, "highest_filled_orbital": {"eV": 1.62, "percent_on_the_guest": 29}, "lowest_empty_orbital": {"eV": 4.68, "percent_on_the_guest": 1}}, "-1": {"nearest_atoms_Å": {"O": [1.7, 2.47], "Hf": [2.44, 2.51]}, "largest_move_of_a_host_atom_Å": 1.01, "the_cell's_moment_μB": 0, "highest_filled_orbital": {"eV": 1.76, "percent_on_the_guest": 29}, "lowest_empty_orbital": {"eV": 4.71, "percent_on_the_guest": 4}}, "-3": {"nearest_atoms_Å": {"Hf": [2.39, 2.45, 2.51, 2.73, 2.81], "O": [2.61, 2.66, 2.7, 2.76, 2.78, 2.9, 2.97]}, "largest_move_of_a_host_atom_Å": 1.96, "the_cell's_moment_μB": 0, "highest_filled_orbital": {"eV": 1.81, "percent_on_the_guest": 30}, "lowest_empty_orbital": {"eV": 4.78, "percent_on_the_guest": 0}}}}, "HSE06": {"moments_and_shares": "Hirshfeld's and Voronoi's, in our DFT code", "by_charge": {"+5": {"nearest_atoms_Å": {"O": [1.68, 1.69, 1.7, 1.71, 1.71, 1.72]}, "largest_move_of_a_host_atom_Å": 1.07, "the_cell's_moment_μB": 0, "highest_filled_orbital": {"eV": -0.06, "percent_on_the_guest": 0}, "lowest_empty_orbital": {"eV": 5.93, "percent_on_the_guest": 2}}, "+3": {"nearest_atoms_Å": {"O": [1.57, 1.58, 1.6, 2.4]}, "largest_move_of_a_host_atom_Å": 1.42, "the_cell's_moment_μB": 0, "highest_filled_orbital": {"eV": 0.43, "percent_on_the_guest": 28}, "lowest_empty_orbital": {"eV": 5.58, "percent_on_the_guest": 3}}, "+1": {"nearest_atoms_Å": {"O": [1.62, 1.68, 2.27], "Hf": [2.43]}, "largest_move_of_a_host_atom_Å": 1.1, "the_cell's_moment_μB": 0, "highest_filled_orbital": {"eV": 1.92, "percent_on_the_guest": 40}, "lowest_empty_orbital": {"eV": 5.86, "percent_on_the_guest": 4}}, "-1": {"nearest_atoms_Å": {"O": [1.7, 2.45], "Hf": [2.42, 2.52]}, "largest_move_of_a_host_atom_Å": 1.01, "the_cell's_moment_μB": 0, "highest_filled_orbital": {"eV": 2.07, "percent_on_the_guest": 40}, "lowest_empty_orbital": {"eV": 5.88, "percent_on_the_guest": 12}}, "-3": {"nearest_atoms_Å": {"Hf": [2.41, 2.46, 2.51, 2.71, 2.79], "O": [2.63, 2.66, 2.72, 2.74, 2.75, 2.89, 2.94]}, "largest_move_of_a_host_atom_Å": 1.97, "the_cell's_moment_μB": 0, "highest_filled_orbital": {"eV": 2.23, "percent_on_the_guest": 42}, "lowest_empty_orbital": {"eV": 5.94, "percent_on_the_guest": 4}}}}, "DD-RSH-CAM": {"moments_and_shares": "Hirshfeld's and Voronoi's, in our DFT code", "by_charge": {"+5": {"nearest_atoms_Å": {"O": [1.67, 1.67, 1.69, 1.69, 1.69, 1.71]}, "largest_move_of_a_host_atom_Å": 1.06, "the_cell's_moment_μB": 0, "highest_filled_orbital": {"eV": -0.07, "percent_on_the_guest": 0}, "lowest_empty_orbital": {"eV": 6.98, "percent_on_the_guest": 2}}, "+3": {"nearest_atoms_Å": {"O": [1.56, 1.57, 1.59], "Hf": [2.41]}, "largest_move_of_a_host_atom_Å": 1.4, "the_cell's_moment_μB": 0, "highest_filled_orbital": {"eV": 0.53, "percent_on_the_guest": 30}, "lowest_empty_orbital": {"eV": 6.61, "percent_on_the_guest": 3}}, "+1": {"nearest_atoms_Å": {"O": [1.61, 1.67, 2.29], "Hf": [2.43]}, "largest_move_of_a_host_atom_Å": 1.1, "the_cell's_moment_μB": 0, "highest_filled_orbital": {"eV": 2.23, "percent_on_the_guest": 42}, "lowest_empty_orbital": {"eV": 6.88, "percent_on_the_guest": 4}}, "-1": {"nearest_atoms_Å": {"O": [1.68, 2.47], "Hf": [2.42, 2.51]}, "largest_move_of_a_host_atom_Å": 1.0, "the_cell's_moment_μB": 0, "highest_filled_orbital": {"eV": 2.34, "percent_on_the_guest": 42}, "lowest_empty_orbital": {"eV": 6.88, "percent_on_the_guest": 12}}, "-3": {"nearest_atoms_Å": {"Hf": [2.42, 2.47, 2.51, 2.73, 2.8], "O": [2.63, 2.66, 2.71, 2.74, 2.76, 2.89, 2.96]}, "largest_move_of_a_host_atom_Å": 1.97, "the_cell's_moment_μB": 0, "highest_filled_orbital": {"eV": 2.52, "percent_on_the_guest": 44}, "lowest_empty_orbital": {"eV": 6.96, "percent_on_the_guest": 4}}}}}, "structure": {"host": {"relaxed_in": "r²SCAN", "relaxed_by": "our DFT code", "cell": {"a": 5.246, "b": 5.03, "c": 5.059}, "sites": [["Hf", "4a", 0.0325, 0.2329, 0], ["O", "4a", 0.1329, 0.4299, 0.3604], ["O", "4a", 0.2322, 0.9611, 0.75]], "starting_structure": "a calculated one from the Materials Project"}, "defect_in_r²SCAN": {"supercell_vectors_Å": [[10.492, 0.0, 0.0], [5.246, -10.06, 0.0], [5.246, 0.0, -10.118]], "the_16_nearest_atoms_from_the_guest_by_charge_Å": {"+5": [["O", 0.17, -1.08, -1.29], ["O", 1.13, 1.04, -0.71], ["O", 1.08, -1.01, 0.86], ["O", -1.22, -0.91, 0.78], ["O", -0.06, 1.18, 1.25], ["O", -1.26, 0.81, -0.85], ["Hf", 2.75, -0.12, 0.01], ["Hf", -0.71, 2.72, -0.15], ["Hf", -0.66, -2.75, -0.18], ["Hf", -0.98, 0.08, 2.75], ["Hf", -1.04, -0.22, -2.82], ["O", -2.28, -1.55, -1.42], ["Hf", -3.2, -0.16, -0.12], ["O", -2.65, 0.89, 1.7], ["O", 2.74, 0.95, 1.76], ["O", -0.06, 1.47, -3.42]], "+3": [["O", -0.98, 1.12, -0.48], ["O", -0.55, -0.87, 1.2], ["O", -0.25, -1.09, -1.14], ["O", 0.46, 1.29, 1.98], ["Hf", 2.3, 0.73, 0.37], ["Hf", -1.9, -2.2, 0.12], ["Hf", -1.46, 0.27, -2.51], ["O", 2.64, -0.71, -1.1], ["O", 1.75, 2.34, -0.55], ["O", 2.38, -0.84, 1.58], ["O", -2.78, -0.7, -1.14], ["Hf", -1.38, 0.38, 2.76], ["O", 0.38, 1.29, -3.02], ["O", -3.03, -0.71, 1.42], ["Hf", 1.35, -2.07, -2.38], ["Hf", -1.76, 3.04, 0.15]], "+1": [["O", -0.53, 1.23, -0.92], ["O", 0.08, -1.22, -1.16], ["O", 0.18, -1.66, 1.54], ["Hf", 2.37, 0.47, 0.45], ["O", 0.96, 1.03, 2.07], ["Hf", -1.36, -2.27, 0.18], ["Hf", -0.86, -0.01, 2.56], ["O", -2.41, -0.82, -1.17], ["Hf", -1.05, 0.08, -2.62], ["O", -2.55, -0.97, 1.42], ["O", 2.22, 2.06, -0.66], ["O", -1.78, 1.73, 1.87], ["Hf", -1.35, 2.87, 0.12], ["O", 2.94, -0.87, -1.08], ["O", 0.78, 1.11, -3.19], ["O", 2.96, -1.05, 1.56]], "-1": [["O", -0.25, 1.18, -1.19], ["Hf", 2.33, -0.19, 0.68], ["O", 0.62, -1.87, 1.49], ["Hf", -0.61, -0.56, -2.37], ["Hf", -1.01, 2.29, 0.39], ["O", 0.33, -2.31, -1.34], ["O", 1.3, 0.47, 2.41], ["O", -2.17, -1.41, -1.09], ["Hf", -0.54, -0.46, 2.76], ["Hf", -0.91, -2.73, 0.2], ["O", 2.59, 1.37, -0.49], ["O", -2.14, -1.46, 1.51], ["O", -1.44, 1.32, 2.28], ["O", -2.74, 1.25, -0.37], ["O", 1.16, 0.48, -3.09], ["O", 0.49, 3.17, 1.55]], "-3": [["Hf", 2.32, -0.19, 0.51], ["Hf", -0.9, 2.27, 0.19], ["Hf", -0.57, -0.44, -2.4], ["O", -0.96, 1.63, -1.8], ["O", 0.43, -2.23, -1.39], ["O", 1.4, 0.46, 2.27], ["Hf", -0.39, -0.52, 2.65], ["O", 0.64, -2.15, 1.6], ["O", -2.13, -1.37, -1.15], ["Hf", -0.8, -2.69, 0.16], ["O", -1.32, 1.28, 2.24], ["O", -2.1, -1.51, 1.46], ["O", 2.71, 1.35, -0.64], ["O", -2.8, 1.33, -0.2], ["O", 1.18, 0.54, -3.13], ["O", 0.57, 3.18, 1.41]]}}}, "notes": {"on all the methods": ["Charges from +5 to −3 were calculated, in a supercell of 96 atoms whose images lie 10.5 Å apart. There, at one mean-value k-point, away from Γ, VASP relaxed 157 defect structures with PBEsol, and then, with r²SCAN, the best at each charge that the defect held. A relaxation stops, often at its first step in the second functional, once it is predicted to gain under 4 meV more in the first or 8 meV in the second (16 after its first step), and that gain is counted. One that runs out of steps may have up to 50 meV left. The size correction (after Kumagai and Oba) uses a static permittivity of 19 to 24 by axis. Of the structures in PBEsol, 72 began from random places, at charges of +5, +3, +1, 0, −1 and −3, and one of these came to no usable end. Where PBEsol left other forms near the best there, the lowest few were relaxed in r²SCAN too. Last, 20 in PBEsol began from the best structure of a nearby charge, which led to a lower state at a charge of +4, +3, +2, −2 and −3. That stage, with its finds carried to nearby charges, lowered the first supercell's own state by 0.32 eV at +4, 0.44 eV at +3, 0.15 eV at +2, 0.25 eV at −2 and 0.30 eV at −3. Since the first supercell's size can decide between close structures, one more of them, at a charge of +5, was relaxed in r²SCAN in a larger one too. No clearly lower state came of that.", "Only its likeliest places and some random ones were calculated, so a lower one may have been missed.", "A guest that takes a host atom's site, and leaves that atom between the others, can count as this defect too, but the search often misses such forms. The values aren't compared with those of the two as separate defects, which may cost less.", "At a charge of −3 it has pushed one O so far that it may have taken that atom's site, and left that atom as the interstitial. The two may then cost less apart.", "Only the nearest neighbours are listed, so longer bonds may be left out.", "Every value leaves out spin–orbit coupling, which in r²SCAN narrows the host's gap by 0.05 eV (1%).", "The host was relaxed with its symmetry kept. On a coarser k-mesh that both codes took, VASP's gap with the supercell's PAW files differs from our DFT code's in HSE06 by −0.092 eV (−1.5%), and in DD-RSH-CAM by −0.169 eV (−2.4%). The conduction-band bottom is set by our DFT code's gap, so depths below it from VASP's cells would change by as much against VASP's own.", "DD-RSH-CAM's share of exact exchange comes from the electronic permittivity in r²SCAN, and wasn't made self-consistent. Fitted to the screening in the random-phase approximation on r²SCAN's bands, its inverse range is 1.53 Å⁻¹.", "The search can still miss a lower structure. In 91 settled defects of a random sample, twelve further random starting structures at each charge that they held lowered the least energy at some Fermi level by over 0.1 eV in 11, in r²SCAN's first supercell. The median of those falls was 0.4 eV (17% of the gap), and the largest 1.9 eV. Counting unstable charges too, 27 of 424 states fell by over 0.1 eV. This record's values include no such further random structures.", "At a charge of +4, +3, +2, −2 and −3, the search's last stage replaced its earlier state, for a gain of under 0.5 eV. That earlier state could still be the lower in a larger supercell or a hybrid.", "To scale any error here, 0.1 eV is 1.6% of this crystal's gap in HSE06. The tests and other runs of ours that the methods' notes cite mostly used earlier builds of the programs."], "on r²SCAN": ["Aligned by the mean electrostatic potential, HSE06's valence-band top lies 0.73 eV below r²SCAN's, and its conduction-band bottom 0.46 eV above r²SCAN's, whose gap is 4.90 eV with the supercell's settings. Unless it is said below, a deep level stays put while those edges move, so its depth changes by that edge's shift.", "With r²SCAN, VASP also relaxed the states that are stable or nearly so in a larger supercell, of 192 atoms whose images lie 14.3 Å apart, and corrected them likewise. That changed their energies by +0.91 eV at +5, +0.38 eV at +4, +0.29 eV at +3, +0.16 eV at +2, +0.03 eV at +1, −0.08 eV at 0, −0.14 eV at −1, −0.23 eV at −2 and −0.29 eV at −3. The results include those changes, while the structures and the relaxation that follows a capture are the first cell's. Any other charge takes the change of the nearest one that was repeated. Counting from the valence-band top, the first cell alone gave (+5/+3) at 2.49 eV; (+3/+1) at 3.72 eV; (+1/−1) at 3.82 eV; (−1/−3) at 4.10 eV. A still larger cell might move (+5/+3), (+3/+1) and the formation energy by up to as much again, either way.", "The level (+5/+3) takes more than one electron at once (negative U), and there the charge +4 lies 1.08 eV higher. The level (+3/+1) takes more than one electron at once (negative U), and there the charge +2 lies 0.76 eV higher. The level (+1/−1) takes more than one electron at once (negative U), and there the charge 0 lies 0.42 eV higher. The level (−1/−3) takes more than one electron at once (negative U), and there the charge −2 lies 0.61 eV higher.", "At a charge of −3, it has 5 Hf at 2.39 to 2.81 Å and 6 O at 2.61 to 2.90 Å, and one O atom has moved 2.0 Å away from it. At a charge of −1, it has 1 O at 1.70 Å, and one O atom has moved 1.0 Å away from it. At a charge of +1, it has 2 O at 1.63 to 1.69 Å, and one Hf atom has moved 1.1 Å away from it. At a charge of +3, it has 3 O at 1.57 to 1.60 Å, and one Hf atom has moved 1.4 Å away from it. At a charge of +5, it has 6 O at 1.69 to 1.72 Å, and one O atom has moved 1.1 Å towards it.", "At a charge of −1 the defect can capture a hole from the valence-band top, which frees 3.32 eV. The atoms then rearrange, by 17.1 amu^½ Å in mass-weighted distance, and give 1.38 eV to phonons, so the emission peaks at 1.94 eV. Of that relaxation, 0.31 eV is the correction for the cell's size, mostly for the ions' polarisation beyond it. The motion and its forces are only those within the cell. An atom moves by 1.5 Å or more, even to the nearest copy of the final structure. Any error in HSE06's gap passes into these energies. So this capture's relaxation probably includes a step from one well to another, which one pair of parabolas doesn't describe, and no phonon energy, Huang–Rhys factor, barrier or width is given. This capture is at the level (0/−1), 3.32 eV above the valence-band top and 2.76 eV below the conduction-band bottom. That isn't among the levels above, since the state at a charge of 0 misses being stable by 0.42 eV where it comes nearest. In that state, with one unpaired electron and 39% of the atoms' spin on one P, it has 1 O at 1.69 Å, and one O atom has moved 0.8 Å away from it. The hole is taken from its band's edge, though by this method it first traps itself in this crystal, by 0.57 eV, which would lower the zero-phonon line by as much. In our tests of an earlier version of this method in GaN, emission peaks were 0.15 to 0.9 eV too low, or 4 to 26% of its gap.", "At a charge of +5 the correction for the cell's size is 2.4 eV. It takes the charge as a point, and hasn't been tested here at so high a charge, so what rests on that state is less sure than usual.", "With the Fermi level at the valence-band top, the formation energy is −5.52 eV at a charge of +4. By these runs that charge is never stable.", "With the Fermi level less than 1.76 eV above the valence-band top its energy is below zero, so it would form until it had pushed the Fermi level back.", "The size correction reaches 2.4 eV in the first supercell, so the energy at a charge of +5 is less sure. HSE06 often makes so wide a gap too narrow, by a few tenths of an eV or, in the widest, by over 2 eV, so levels may lie further from one edge or both than is given, and one just inside the true gap may be missed. The edges' error also passes into the formation energies of charged states, and of those with a shallow or localised carrier.", "The chemical potentials rest on energies at 0 K in r²SCAN, by our DFT code, of the elements, the host and any competing phases, each relaxed within its symmetry and searched for lower magnetic states in small cells. Those phases were picked from lists of known and predicted crystals by earlier calculations and learned potentials' estimates, so one may have been missed. Unmeasured cells that seem to be only the host with a little of the guest weren't counted."], "on HSE06": ["Our DFT code then relaxed the perfect cell and nine of the defect's structures in HSE06, on the same lattice. The perfect cell's atoms moved by up to 0.01 Å, which gained 0.01 eV, and the defect's structures were given the same moves beforehand. The valence-band top and the gap of 6.09 eV are HSE06's by our DFT code for the crystal's own cell, whose atoms were relaxed likewise, but on a k-mesh and with its symmetry kept. That widened the gap by 0.01 eV.", "At each structure's end our DFT code searched for a lower electronic state, with the net spin free. The atoms were held in that search, so it can miss a state that is lower only once they have moved. For the states that count it found none more than 0.03 eV lower.", "With r²SCAN, VASP also relaxed the states that are stable or nearly so in a larger supercell, of 192 atoms whose images lie 14.3 Å apart, and corrected them likewise. That changed their energies by +0.91 eV at +5, +0.38 eV at +4, +0.29 eV at +3, +0.16 eV at +2, +0.03 eV at +1, −0.08 eV at 0, −0.14 eV at −1, −0.23 eV at −2 and −0.29 eV at −3. HSE06 wasn't run in that cell, and its energies at those charges are given the same changes. A still larger cell might move a level by up to as much again, either way. Any other charge takes the change of the nearest one that was repeated.", "As the Fermi level rises through the gap, the defect's charge goes from +5 to +3, then +1, then −1, then −3. (+5/+3) lies 2.39 eV above the valence-band top and 3.70 eV below the conduction-band bottom. It takes more than one electron at once (negative U), and there the charge +4 lies 1.26 eV higher. (+3/+1) lies 3.68 eV above the valence-band top and 2.41 eV below the conduction-band bottom. It takes more than one electron at once (negative U), and there the charge +2 lies 0.75 eV higher. (+1/−1) lies 3.87 eV above the valence-band top and 2.23 eV below the conduction-band bottom. It takes more than one electron at once (negative U), and there the charge 0 lies 0.52 eV higher. (−1/−3) lies 4.15 eV above the valence-band top and 1.94 eV below the conduction-band bottom. It takes more than one electron at once (negative U), and there the charge −2 lies 0.69 eV higher.", "Counting from the valence-band top, the study from r²SCAN's energies, in HSE06's gap of 6.08 eV on r²SCAN's structure, has (+5/+3) at 2.18 eV; (+3/+1) at 3.59 eV; (+1/−1) at 3.74 eV; (−1/−3) at 4.02 eV.", "At a charge of −3, it has 5 Hf at 2.41 to 2.79 Å and 6 O at 2.63 to 2.89 Å, and one O atom has moved 2.0 Å away from it. At a charge of −1, it has 1 O at 1.70 Å, and one O atom has moved 1.0 Å away from it. At a charge of +1, it has 2 O at 1.62 to 1.68 Å, and one Hf atom has moved 1.1 Å away from it. At a charge of +3, it has 3 O at 1.57 to 1.60 Å, and one Hf atom has moved 1.4 Å away from it. At a charge of +5, it has 6 O at 1.68 to 1.72 Å, and one O atom has moved 1.1 Å towards it.", "The defect's own relaxation in HSE06 gained 0.02 eV at +5, 0.02 eV at +4, 0.03 eV at +3, 0.02 eV at +2, 0.03 eV at +1, 0.03 eV at 0, 0.02 eV at −1, 0.02 eV at −2 and 0.03 eV at −3.", "At a charge of +5 the correction for the cell's size is 1.4 eV. It takes the charge as a point, and hasn't been tested here at so high a charge, so what rests on that state is less sure than usual.", "HSE06 often makes so wide a gap too narrow, by a few tenths of an eV or, in the widest, by over 2 eV, so levels may lie further from one edge or both than is given, and one just inside the true gap may be missed."], "on DD-RSH-CAM": ["Our DFT code then relaxed the perfect cell and nine of the defect's structures in DD-RSH-CAM, on the same lattice. The perfect cell's atoms moved by up to 0.01 Å, which gained 0.03 eV, and the defect's structures were given the same moves beforehand. The valence-band top and the gap of 7.12 eV are DD-RSH-CAM's by our DFT code for the crystal's own cell, whose atoms were relaxed likewise, but on a k-mesh and with its symmetry kept. That widened the gap by 0.03 eV. DD-RSH-CAM's share of exact exchange falls from 100% at short range to 21% at long range, which is the inverse of the crystal's electronic permittivity, and is half way between at 0.3 Å. Where a band edge is made of d levels whose shell isn't full, DD-RSH-CAM's gap can be far too wide: by 1 to 3 eV in the monoxides from MnO to NiO (Liu et al., 2020, J. Phys.: Condens. Matter 32, 015502). In our tests it is 0.7 eV too wide in TiO₂, whose shell is empty, and in LiCoO₂, whose cobalt has no moment, it is 6.5 eV where HSE06 gives 4.2.", "At each structure's end our DFT code searched for a lower electronic state, with the net spin free. The atoms were held in that search, so it can miss a state that is lower only once they have moved. For the states that count it found none more than 0.03 eV lower.", "With r²SCAN, VASP also relaxed the states that are stable or nearly so in a larger supercell, of 192 atoms whose images lie 14.3 Å apart, and corrected them likewise. That changed their energies by +0.91 eV at +5, +0.38 eV at +4, +0.29 eV at +3, +0.16 eV at +2, +0.03 eV at +1, −0.08 eV at 0, −0.14 eV at −1, −0.23 eV at −2 and −0.29 eV at −3. DD-RSH-CAM wasn't run in that cell, and its energies at those charges are given the same changes. A still larger cell might move a level by up to as much again, either way. Any other charge takes the change of the nearest one that was repeated.", "As the Fermi level rises through the gap, the defect's charge goes from +5 to +3, then +1, then −1, then −3. (+5/+3) lies 3.17 eV above the valence-band top and 3.96 eV below the conduction-band bottom. It takes more than one electron at once (negative U), and there the charge +4 lies 1.26 eV higher. (+3/+1) lies 4.44 eV above the valence-band top and 2.68 eV below the conduction-band bottom. It takes more than one electron at once (negative U), and there the charge +2 lies 0.71 eV higher. (+1/−1) lies 4.56 eV above the valence-band top and 2.56 eV below the conduction-band bottom. It takes more than one electron at once (negative U), and there the charge 0 lies 0.64 eV higher. (−1/−3) lies 4.85 eV above the valence-band top and 2.28 eV below the conduction-band bottom. It takes more than one electron at once (negative U), and there the charge −2 lies 0.74 eV higher.", "Counting from the valence-band top, the study from r²SCAN's energies, in HSE06's gap of 6.1 eV, has (+5/+3) at 2.18 eV; (+3/+1) at 3.59 eV; (+1/−1) at 3.74 eV; (−1/−3) at 4.02 eV. That puts (+5/+3) 3.90 eV, (+3/+1) 2.49 eV, (+1/−1) 2.35 eV and (−1/−3) 2.06 eV below HSE06's conduction-band bottom.", "At a charge of −3, it has 5 Hf at 2.42 to 2.80 Å and 6 O at 2.63 to 2.89 Å, and one O atom has moved 2.0 Å away from it. At a charge of −1, it has 1 O at 1.68 Å, and one O atom has moved 1.0 Å away from it. At a charge of +1, it has 2 O at 1.61 to 1.67 Å, and one Hf atom has moved 1.1 Å away from it. At a charge of +3, it has 3 O at 1.56 to 1.59 Å, and one Hf atom has moved 1.4 Å away from it. At a charge of +5, it has 6 O at 1.67 to 1.71 Å, and one O atom has moved 1.1 Å towards it.", "The defect's own relaxation in DD-RSH-CAM gained 0.06 eV at +5, 0.05 eV at +4, 0.04 eV at +3, 0.03 eV at +2, 0.03 eV at +1, 0.04 eV at 0, 0.02 eV at −1, 0.02 eV at −2 and 0.03 eV at −3.", "At a charge of +5 the correction for the cell's size is 1.4 eV. It takes the charge as a point, and hasn't been tested here at so high a charge, so what rests on that state is less sure than usual."]}, "run_times": ["HSE06 single point, with a search for lower states, in our DFT code (96 atoms): 877 s on 8 vCPUs (AMD EPYC).", "HSE06 relaxation, with a search for lower states, in our DFT code, 10 runs (96 to 97 atoms): 593 to 7,201 s each on 8 vCPUs (AMD EPYC, Intel Xeon).", "HSE06 band edges of the host in our DFT code (12 atoms): 23 s on 16 vCPUs (AMD EPYC).", "HSE06 relaxation of the host's own cell in our DFT code (12 atoms): 108 s on 8 vCPUs (Intel Xeon).", "HSE06 band edges of the host in our DFT code (12 atoms): 85 s on 8 vCPUs (Intel Xeon).", "DD-RSH-CAM single point, with a search for lower states, in our DFT code (96 atoms): 1,168 s on 8 vCPUs (AMD EPYC).", "DD-RSH-CAM relaxation, with a search for lower states, in our DFT code, 10 runs (96 to 97 atoms): 1,048 to 9,878 s each on 8 vCPUs (AMD EPYC, Intel Xeon).", "DD-RSH-CAM band edges of the host in our DFT code (12 atoms): 36 s on 16 vCPUs (AMD EPYC).", "DD-RSH-CAM relaxation of the host's own cell in our DFT code (12 atoms): 129 s on 8 vCPUs (AMD EPYC).", "DD-RSH-CAM band edges of the host in our DFT code (12 atoms): 186 s on 8 vCPUs (Intel Xeon).", "HSE06 single point of a reference in our DFT code (4 atoms): 20 s on 8 vCPUs (AMD EPYC).", "r²SCAN single point, with a search for lower states, in our DFT code, 6 runs (96 to 97 atoms): 124 to 300 s each on 8 vCPUs (Intel Xeon).", "r²SCAN single point of a reference in our DFT code (4 atoms): 3 s on 8 vCPUs (AMD EPYC).", "G₀W₀ of the host in our DFT code (12 atoms): 14 s on 16 vCPUs (AMD EPYC).", "G₀W₀ of a doped supercell in our DFT code, 5 runs (97 atoms): 93 to 248 s each on 16 vCPUs (AMD EPYC, Intel Xeon)."]}